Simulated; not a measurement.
{"formula": "BaAl4Te7", "space_group": "Pmn2_1", "property": "electric field gradients and quadrupole couplings", "method": {"name": "r²SCAN+rVV10", "program": "dft", "known_error": "In our tests on 74 crystals, 83 quadrupole couplings of various elements lay typically 10% from the measured ones, and within 25% four times in five, though small ones can be far off."}, "notes": ["The gradients are for atoms at rest. Vzz is the tensor's principal value of largest size. A coupling is the size of eQVzz/h, for the isotope's tabulated quadrupole moment Q (Stone, IAEA, INDC(NDS)-0833, 2021). A site's number counts its element's sites in the structure's order.", "Spin–orbit coupling is left out, which can move the gradients at and beside Te. In our tests it moved some heavy elements' by next to nothing, and Bi's in Bi₂Se₃ by over half.", "The remaining notes are on the crystal's structure and ground state.", "The gap in r²SCAN+rVV10 is typically 20 to 30% too narrow, by our tests.", "With spin–orbit coupling a gap in r²SCAN+rVV10 is usually too narrow, so it needn't be nearer the real one than the gap without."], "caution": "The crystal's structure or ground state is in some doubt; see the notes after the results.", "values": {"sites": {"Ba": {"Vzz_1e21_V_per_m2": -2.78, "asymmetry": 0.69, "isotope": "137Ba", "quadrupole_coupling_size_MHz": 15.9, "highest_NQR_line_MHz": 8.54}, "Al1": {"Vzz_1e21_V_per_m2": 1.21, "asymmetry": 0.33, "Vzz_axis": "towards a neighbouring Te", "isotope": "27Al", "quadrupole_coupling_size_MHz": 4.29, "highest_NQR_line_MHz": 1.26}, "Al2": {"Vzz_1e21_V_per_m2": -1.7, "asymmetry": 0.44, "Vzz_axis": "at 25° to its shortest bond (to Te)", "isotope": "27Al", "quadrupole_coupling_size_MHz": 6.04, "highest_NQR_line_MHz": 1.75}, "Te1": {"Vzz_1e21_V_per_m2": -28.8, "asymmetry": 0.68}, "Te2": {"Vzz_1e21_V_per_m2": -27.1, "asymmetry": 0.6}, "Te3": {"Vzz_1e21_V_per_m2": -26.0, "asymmetry": 0.7}, "Te4": {"Vzz_1e21_V_per_m2": -19.0, "asymmetry": 0.11}}}, "structure": {"cell": {"a": 16.753, "b": 7.065, "c": 6.76}, "sites": [["Ba", "2a", 0, 0.1359, 0], ["Al", "4b", 0.121, 0.6649, 0.329], ["Al", "4b", 0.2488, 0.1792, 0.3446], ["Te", "2a", 0, 0.8594, 0.4619], ["Te", "4b", 0.1124, 0.3164, 0.4495], ["Te", "4b", 0.1131, 0.6888, 0.9452], ["Te", "4b", 0.2417, 0.1822, 0.9497]], "relaxed_in": "r²SCAN+rVV10", "starting_structure": "a calculated one from the Alexandria database"}, "ground_state": {"method": "r²SCAN+rVV10", "program": "dft", "energy_above_hull_meV_per_atom": 33, "magnetic_order": "none"}, "notes_on_the_results": {"notes": ["By Löwdin's projections, Al1's p orbital along the axis of Vzz holds 0.59 electrons, and the two across it 0.63 each on average; Al2's p orbital along the axis of Vzz holds 0.66 electrons, and the two across it 0.59 each on average. These counts move charge from anions to cations, so they compare only between sites with like neighbours, and to about 0.03 electron. In our tests an imbalance of under 0.2 electron followed the gradient poorly.", "The remaining notes are on the crystal's structure and ground state.", "The ground state's band edges weren't searched for again with spin–orbit coupling, so its gap with that may be too wide."]}, "run_times": {"this_property": ["r²SCAN+rVV10 single point with electric field gradients (24 atoms, 60 k-points): 19 s on 16 vCPUs (AMD EPYC).", "r²SCAN+rVV10 single point (24 atoms, 60 k-points): 49 s on 16 vCPUs (Intel Xeon).", "Together these used 18 vCPU-minutes."]}}